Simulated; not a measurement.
{"formula": "Sr4Au3Ge", "space_group": "Pmm2", "property": "electric field gradients and quadrupole couplings", "method": {"name": "r²SCAN", "program": "dft", "known_error": "These runs use's own PAW data, which differ from the ground state's."}, "notes": ["The gradients are for atoms at rest. Vzz is the tensor's principal value of largest size. A coupling is the size of eQVzz/h, for the isotope's tabulated quadrupole moment Q (Stone, IAEA, INDC(NDS)-0833, 2021). A site's number counts its element's sites in the structure's order.", "Spin–orbit coupling is left out, which can move the gradients at and beside Au. In our tests it moved some heavy elements' by next to nothing, and Bi's in Bi₂Se₃ by over half."], "caution": "Some of these results are doubtful; see the notes after them.", "structure": {"cell": {"a": 4.349, "b": 4.655, "c": 11.648}, "sites": [["Sr", "1a", 0, 0, 0], ["Sr", "1b", 0, 0.5, 0.2707], ["Sr", "1c", 0.5, 0, 0.4926], ["Sr", "1d", 0.5, 0.5, 0.7779], ["Au", "1a", 0, 0, 0.7104], ["Au", "1b", 0, 0.5, 0.56], ["Au", "1c", 0.5, 0, 0.2087], ["Ge", "1d", 0.5, 0.5, 0.0603]], "relaxed_in": "r²SCAN", "starting_structure": "a calculated one from the Alexandria database"}, "values": {"sites": {"Sr1": {"Vzz_1e21_V_per_m2": 4.58, "asymmetry": 0.21, "isotope": "87Sr", "quadrupole_coupling_size_MHz": 33.8, "highest_NQR_line_MHz": 5.61}, "Sr2": {"Vzz_1e21_V_per_m2": -1.83, "asymmetry": 0.46, "isotope": "87Sr", "quadrupole_coupling_size_MHz": 13.5, "highest_NQR_line_MHz": 2.22}, "Sr3": {"Vzz_1e21_V_per_m2": 1.76, "asymmetry": 0.36, "isotope": "87Sr", "quadrupole_coupling_size_MHz": 13.0, "highest_NQR_line_MHz": 2.14}, "Sr4": {"Vzz_1e21_V_per_m2": -1.31, "asymmetry": 0.84, "isotope": "87Sr", "quadrupole_coupling_size_MHz": 9.63, "highest_NQR_line_MHz": 1.51}, "Au1": {"Vzz_1e21_V_per_m2": 14.0, "asymmetry": 0.59, "Vzz_axis": "along a", "isotope": "197Au", "quadrupole_coupling_size_MHz": 185, "highest_NQR_line_MHz": 97.8}, "Au2": {"Vzz_1e21_V_per_m2": 14.1, "asymmetry": 0.43, "Vzz_axis": "along a", "isotope": "197Au", "quadrupole_coupling_size_MHz": 187, "highest_NQR_line_MHz": 96.2}, "Au3": {"Vzz_1e21_V_per_m2": 34.3, "asymmetry": 0.31, "Vzz_axis": "along a", "isotope": "197Au", "quadrupole_coupling_size_MHz": 454, "highest_NQR_line_MHz": 230}, "Ge": {"Vzz_1e21_V_per_m2": -2.37, "asymmetry": 0.08, "isotope": "73Ge", "quadrupole_coupling_size_MHz": 11.2, "highest_NQR_line_MHz": 1.87}}}, "ground_state": {"method": "r²SCAN", "program": "dft", "energy_above_hull_meV_per_atom": 52, "magnetic_order": "none"}, "notes_on_the_results": {"notes": ["By Löwdin's projections in the DFT code, Au1's d orbitals hold 9.72 electrons, and dxy + dx²−y² − (dxz + dyz)/2 − dz² is 0.00, with z along the axis of Vzz; Au2's d orbitals hold 9.72 electrons, and dxy + dx²−y² − (dxz + dyz)/2 − dz² is 0.00, with z along the axis of Vzz; Au3's d orbitals hold 9.66 electrons, and dxy + dx²−y² − (dxz + dyz)/2 − dz² is −0.02, with z along the axis of Vzz. These counts move charge from anions to cations, so they compare only between sites with like neighbours, and to about 0.03 electron. A positive imbalance makes Vzz more positive, but uneven p orbitals, which aren't counted, often outweigh it.", "The gradient at Au1, Au2 and Au3 is less sure than the known error says. Those of linear gold(I) were 11 to 38% too small, and those of square-planar gold(III) up to 1.9 mm/s off, most of all where the measured one is near zero.", "At Sr1, Sr2, Sr3, Sr4 and Ge, a coarser mesh of k-points may change the gradient by up to a quarter, or by 0.04 × 10²¹ V/m² where it is small.", "Where the asymmetry is near 1, Vzz's sign and axis say little."]}, "run_times": {"this_property": ["r²SCAN single point with electric field gradients (8 atoms, 1,680 k-points): 4.7 min on 4 vCPUs (Intel Xeon).", "r²SCAN single point with electric field gradients on a coarser k-mesh as a check (8 atoms, 792 k-points): 3.0 min on 4 vCPUs (Intel Xeon).", "r²SCAN single point (8 atoms, 384 k-points): 50 s on 4 vCPUs (Intel Xeon).", "Together these used 34 vCPU-minutes."]}}